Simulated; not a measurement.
{"formula": "USi3", "space_group": "Pm-3m", "property": "relaxed structure and ground state", "method": {"name": "r²SCAN+D3", "program": "dft", "in_general": "The crystal is relaxed with density functional theory in a plane-wave PAW code, using r²SCAN+D3, with spin. That is r²SCAN, a meta-GGA functional, with the D3(BJ) correction for dispersion forces. DFT starts from a learned potential's guess (PET-MAD or PET-OMat) where that lies near the starting structure, and from the starting structure too where the guess goes far. A few collinear magnetic orders are tried wherever a moment survives, and the relaxation keeps the starting symmetry unless such an order lowers it. All this is at 0 K, for perfectly ordered crystals, without zero-point energy, spin–orbit coupling or a Hubbard U. D3 adds an attraction between pairs of atoms, whose strength goes by their elements and their numbers of neighbours. It is used with Becke–Johnson damping and without its three-body term. D4 has one, but its pair terms differ too, since they depend on charges and have other fitted numbers. In the binding between layers, chains or molecules, that difference outweighed the triples in about half of 38 crystals that we compared. For some elements the pairs' strength can change abruptly with the number of neighbours, which put steps of up to 75 meV per atom in the energies of their measured crystals as we scaled the cells. Such steps turned up with Cr, Mn, Fe, Co, Ni, Ge, Mo, Tc, Ru, Pd, In, Sn, W, Re, Tl and Pb, though seldom with some of them.", "caveats": ["The moments on uranium are the spins alone, without the orbital moment, which opposes the spin and is usually as large or larger. The real moments on uranium, and their order, may be quite different, and in many such metals they vanish.", "Spin–orbit coupling, which is left out, splits the 5f bands of uranium, and DFT can miss strong correlation in them, so the real states at the Fermi level may be quite different.", "In our tests, r²SCAN's volumes for metals with moments on uranium ran from 4% too small to 7% too large."]}, "notes": ["A partly filled 5f shell has several states in r²SCAN, and a calculation can end in one that is up to 0.1 eV per atom above the lowest, with another gap and another ranking of the magnetic orders. In our tests, r²SCAN's volumes for metals with moments on uranium ran from 4% too small to 7% too large.", "The moments on uranium are the spins alone, without the orbital moment, which opposes the spin and is usually as large or larger. The real moments on uranium, and their order, may be quite different, and in many such metals they vanish.", "Uranium has no stable isotope, so this crystal is radioactive."], "structure": {"cell": {"a": 4}, "sites": [["U", "1a", 0, 0, 0], ["Si", "3c", 0, 0.5, 0.5]], "relaxed_in": "r²SCAN+D3", "starting_structure": "a measured one from the Crystallography Open Database", "before_relaxation": {"space_group": "Pm-3m", "cell": {"a": 4.036}, "sites": [["U", "1a", 0, 0, 0], ["Si", "3c", 0, 0.5, 0.5]]}}, "values": {"volume_Å3_per_atom": 16.0, "density_g_per_cm3": 8.36, "formation_energy_eV_per_atom": -0.341, "band_gap_eV": 0.0, "magnetic_order": "antiferromagnetic", "net_spin_moment_μB_per_formula_unit": 0.0, "largest_atomic_spin_moment_μB": 1.0}, "measured": ["Measured at an unlisted temperature: a = 4.036 Å (Fiz.-Khim. Splavov Tugoplavkikh Soedin. Toriem Uranom, page 123, 1972; COD 1539619). The relaxed volume is 2.6% smaller."], "notes_on_the_results": {"notes": ["Relaxed USi₃: space group Pm-3m, 4 atoms in the primitive cell, 16.00 Å³ per atom, 8.36 g/cm³", "Neighbours: U has 12 Si at 2.83 Å [cuboctahedron]. Si has 4 U at 2.83 Å and 8 Si at 2.83 Å [cuboctahedron]. The shortest U–U distance is 4.00 Å.", "Formation energy: −0.341 eV per atom, from α-U (space group Cmcm) and Si (space group Fd-3m).", "Magnetism: antiferromagnetic, with no net moment. Spins are opposed in 1/3 of the U–U pairs at 4.00 Å and in 2/3 at 5.66 Å. The spins form alternating (100) layers, 4.0 Å apart. The moments within atomic spheres, whose radii are about 0.4 of each atom's shortest bond and so grow with it, are U ±1.00 μB. A first search missed these moments, which only some starts reach. DFT often gives such a metal moments that the real one lacks, so these may not be real.", "This is the lowest state found from six collinear starts. On the structure relaxed from parallel spins, rougher runs with fewer k-points give the states these energies in meV per U, by the share of U–U pairs that are opposed: this order (1/3 at 3.98 Å), −6.9; 2/3 at 3.98 Å (0.7 μB on U), −2.0; no moments, 0. With each relaxed and with the full k-points, this state lies 15.7 meV per U below the state without moments.", "This order strains the crystal by up to 0.8%, which is averaged out in the structure above.", "Band gap (r²SCAN+D3): none, so it is a metal. The density of states at the Fermi level, averaged over about 0.1 eV, is 0.47 per eV per atom. Spin–orbit coupling, which is left out, splits the 5f bands of uranium, and DFT can miss strong correlation in them, so the real states at the Fermi level may be quite different."]}, "run_times": {"this_calculation": ["r²SCAN+D3 single point, 11 runs: from 2 s (4 atoms, 500 k-points, light settings) to 26 s (8 atoms, 432 k-points, spin-polarised, light settings) on 4 vCPUs (Intel Xeon), summing to 1.8 min.", "r²SCAN+D3 single point (8 atoms, 1,728 k-points, spin-polarised): 40 s on 16 vCPUs (Intel Xeon).", "r²SCAN+D3 relaxation, 5 runs (4 atoms): from 19 s to 33 s (both of those: 686 k-points, spin-polarised, 5 steps) on 4 vCPUs (Intel Xeon), summing to 2.1 min.", "r²SCAN+D3 relaxation, 2 runs (8 atoms, spin-polarised): 19 s (294 k-points, 5 steps) and 44 s (1,728 k-points, 4 steps) on 16 vCPUs (AMD EPYC).", "r²SCAN+D3 single point with band energies (8 atoms, 1,728 k-points, bands at 160 k-points, spin-polarised): 23 s on 16 vCPUs (AMD EPYC).", "s-dftd3, D3 dispersion energies at several volumes (4 atoms): 1 s on 4 vCPUs (AMD EPYC).", "Together these used 49 vCPU-minutes."]}}